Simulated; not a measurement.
{"formula": "NpBr2Cl2", "space_group": "Cmmm", "property": "relaxed structure and formation energy", "method": {"name": "r²SCAN+rVV10", "program": "dft", "known_error": "On compounds of Pa to Cm in our tests, with or without rVV10, it missed over 50 measured formation enthalpies by 0.07 to 0.08 eV per atom and 147 volumes by 2.2% on average."}, "notes": ["A learned potential took the relaxation's first steps, and DFT finished it. No distortion of lower symmetry was looked for, except any that an order of spins or orbitals brings, so the crystal may be unstable against one.", "The values with spin–orbit coupling rest on a further run, with no atom moved and the spins started along c. All the others leave it out. With Pa to Cm we haven't tested the coupling's effect on the formation energy against measurement, and it can differ much between functionals and between programs.", "The hull is built from a list of measured and predicted phases of these elements, in the same method. Most of those were relaxed by a learned potential and then loosely by DFT, which in a few left the potential's cell as it was.", "In our tests the cohesive energies of Th to Cm missed by up to 1 eV per atom.", "The formation energy is relative to α-Np, solid Br₂ and Cl₂ molecules.", "Our list of phases has no other structure of this formula, so none was compared.", "A partly filled 5f shell has several states in r²SCAN, and a calculation can end in one that is up to 0.1 eV per atom above the lowest, with another gap and another ranking of the magnetic orders.", "The moments on neptunium are the spins alone, without the orbital moment, which opposes the spin and is usually as large or larger. The real moments on neptunium, and their order, may be quite different, or they may vanish.", "Neptunium has no stable isotope, so this crystal is radioactive.", "Its gap is called direct or indirect in the zone of the magnetic cell, which is twice as large as the crystal's primitive cell and folds its bands. r²SCAN puts the filled 5f levels of neptunium too high and the empty ones too low, so the real gap may be much wider than r²SCAN's, as it was by 1.5 to 2 eV in our tests of three dioxides.", "r²SCAN+rVV10 can choose the wrong magnetic order, or give one to a crystal that really has none."], "caution": "Some of these results are doubtful; see the notes after them.", "values": {"formation_energy_eV_per_atom": -1.87, "energy_above_hull_meV_per_atom": 23, "cohesive_energy_eV_per_atom": 3.97, "band_gap_eV": 1.22, "gap_is_direct": false, "least_direct_gap_eV": 1.32, "density_g_per_cm3": 4.91, "volume_Å3_per_atom": 31.63, "magnetic_order": "antiferromagnetic", "kind_of_order_is_decided_in_this_method": false, "net_moment_μB_per_formula_unit": 0.0, "formation_energy_with_spin_orbit_eV_per_atom": -1.862, "band_gap_with_spin_orbit_eV": 1.25, "dimensions_of_bonding": 1, "is_polar": false, "nearest_neighbours_Å": {"Np–Br": 2.66, "Np–Cl": 2.7}, "neighbours": {"Np": "2 Br at 2.66 Å and 4 Cl at 2.70 Å [NpBr₂Cl₄ octahedron, angles 80 to 100°]", "Br": "1 Np at 2.66 Å", "Cl": "2 Np at 2.70 Å (100° apart)"}, "lowest_mixture_of_other_formulas": [{"formula": "NpBr4", "space_group": "I4_1/a", "share_of_atoms": 0.5, "formation_energy_eV_per_atom": -1.599, "structure_is_by_analogy": true}, {"formula": "NpCl4", "space_group": "I4_1/a", "share_of_atoms": 0.5, "formation_energy_eV_per_atom": -2.186, "structure_is_by_analogy": true}], "energy_above_that_mixture_meV_per_atom": 23}, "structure": {"cell": {"a": 8.383, "b": 9.1, "c": 4.146}, "sites": [["Np", "2a", 0, 0, 0], ["Br", "4i", 0, 0.292, 0], ["Cl", "4h", 0.2057, 0, 0.5]], "relaxed_in": "r²SCAN+rVV10", "before_relaxation": {"source": "a calculated one from the Alexandria database", "space_group": "Cmmm", "cell": {"a": 9.617, "b": 9.748, "c": 4.12}, "sites": [["Np", "2a", 0, 0, 0], ["Br", "4i", 0, 0.2728, 0], ["Cl", "4h", 0.1818, 0, 0.5]]}}, "notes_on_the_results": {"notes": ["Through its 2 Br and 4 Cl, Np shares edges with 2 Np.", "The strongest bonds, judged by their lengths, form chains, and the shortest contact between those is Br–Cl at 3.74 Å.", "The NpCl₄ in the mixture lies 5 meV per atom below a measured form, which is in space group I4_1/amd (COD 4031207).", "Its orders lie further apart than couplings of spins could put them, mostly by their fillings of the 5f orbitals, so the order is in doubt."]}, "run_times": {"relaxation_and_ground_state": ["The learned potential PET-OMat, first guess at the structure, which DFT may not use (5 atoms): 9 s on 4 vCPUs (AMD EPYC).", "r²SCAN+rVV10 single point, 11 runs: from 20 s (5 atoms, 128 k-points, light settings) to 78 s (5 atoms, 256 k-points, spin-polarised) on 4 vCPUs (Intel Xeon), summing to 10 min.", "r²SCAN+rVV10 single point, 3 runs (10 atoms, spin-polarised, light settings): from 21 s (64 k-points) to 47 s (80 k-points) on 16 vCPUs, summing to 1.8 min.", "r²SCAN+rVV10 relaxation, 5 runs (spin-polarised): from 31 s (5 atoms, 128 k-points, 3 steps) to 2.2 min (10 atoms, 36 k-points, 9 steps) on 16 vCPUs (Intel Xeon), summing to 6.1 min.", "r²SCAN+rVV10 single point with band energies, 2 runs (10 atoms, 120 k-points, spin-polarised): 42 s (bands at 33 k-points) and 93 s (bands at 90 k-points) on 16 vCPUs (Intel Xeon).", "r²SCAN+rVV10 single point with band energies (10 atoms, 24 k-points, bands at 12 k-points, spin-polarised): 2.3 min on 4 vCPUs (Intel Xeon).", "r²SCAN+rVV10+SOC single point with band energies (10 atoms, 24 k-points, bands at 12 k-points): 4.4 min on 16 vCPUs (Intel Xeon).", "Together these used 4.7 vCPU-hours."]}}